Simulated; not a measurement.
{"subject": "ZnSe with Ga on 3.12% of the Zn sites (6.9×10²⁰ cm⁻³)", "series": ["Dopants on 3.12% of the Zn sites of ZnSe (6.9×10²⁰ cm⁻³)", "Ga on Zn in ZnSe"], "host": {"name": "ZnSe", "space_group": "F-43m", "conventional_vectors_ang": {"a": [5.667, 0.0, 0.0], "b": [0.0, 5.667, 0.0], "c": [0.0, 0.0, 5.667]}, "about": "Its lattice was relaxed beforehand in our DFT code, with r²SCAN.", "conduction_edge_at": "Γ", "valence_edge_at": "Γ"}, "cell": {"about": "One neutral dopant in a periodic cell with the undoped lattice, so the dopants form an ordered array, all of them substitutional, with no pairs, clusters or compensating defects. It doesn't show whether so much can be dissolved, or how much of it would be active in a real sample. In particular, one neutral dopant can't form a negative DX centre by taking another's electron.", "formula": "Zn31Se32Ga", "nearest_dopants_apart_ang": 11.3, "vectors_ang": [[11.333, 0.0, 0.0], [0.0, 11.333, 0.0], [0.0, 0.0, 11.333]]}, "structure": {"method": "r²SCAN in VASP 6.6.1 (our patched build), on a k-mesh of 3×3×3, through Γ, with our own optimiser. PBEsol first relaxed 6 starts with no symmetry in a cell of 64 atoms: the dopant on its site, with its neighbours moved out or in, with a bond broken in either of two ways, and shaken. r²SCAN then relaxed the lowest few there, each with the symmetry that it nearly had, and the best once more with no symmetry and a bond stretched. A form with less symmetry is taken only if it's lower by about 0.03 eV. In r²SCAN, a dopant whose valence differs from the replaced atom's began with a moment, and unless one is given lost it, or was lower without it. A hybrid's own relaxation, which wasn't run, might trap a carrier that this leaves free.", "site": "Zn site, beside 4 Se", "point_group": "-43m", "keeps_the_site's_symmetry": true, "dopant's_move_ang": 0.0, "bonds_ang": ["Se 2.562", "Se 2.562", "Se 2.562", "Se 2.562"], "the_replaced_atom's_bonds_ang": ["Se 2.454", "Se 2.454", "Se 2.454", "Se 2.454"], "atoms_near_the_dopant_ang": ["Ga 0.000 0.000 0.000", "Se -1.479 1.479 -1.479", "Se -1.479 -1.479 1.480", "Se 1.479 1.479 1.480", "Se 1.479 -1.479 -1.479", "Zn 0.001 2.858 -2.858", "Zn 0.001 -2.858 2.858", "Zn -0.001 -2.858 -2.858", "Zn 2.858 0.001 -2.858", "Zn 2.858 -2.858 0.001", "Zn -2.858 0.001 2.858", "Zn -2.858 -0.001 -2.858", "Zn -2.858 2.858 0.001", "Zn -2.858 -2.858 -0.001", "Zn -0.001 2.858 2.858", "Zn 2.858 -0.001 2.858", "Zn 2.858 2.858 -0.001"]}, "lattice_strain": {"method": "r²SCAN in VASP 6.6.1 (our patched build): the doped cell's stress, less the undoped cell's and corrected for the plane waves' cutoff and the forces left on its atoms, over the host's stiffness. This is the strain that would free the cell, to first order, averaged over the dopant's orientations. It includes the free carriers' own effect. The bands below are at the undoped lattice, and the gap's further change is the undoped host's under this strain, in r²SCAN.", "known_error": "Against measured lattices, for 17 dopants in Si, Ge, diamond, GaAs, GaSb and two oxides, the median error in the strain over the dopants' density was 0.25 Å³, or 9%, with every sign right, which passed our check. In those oxides, Nb's in SrTiO₃ was 1% too large, and Sn's in In₂O₃ 37% too small. It has no layered host.", "mean_linear_strain_percent": 0.253, "linear_strain_over_the_dopants'_density_ang3": 3.68, "gap's_further_change_eV": -0.033}, "bands": {"method": "Each method is a self-consistent run in VASP 6.6.1 (our patched build) on the structure above, with a Gaussian smearing of 0.08 eV and no spin–orbit coupling. Our own script unfolds its orbitals by projecting them on the host's Bloch states. A doped cell's band edge is where most of the weight of the host's edge state has gone, so the dopant's own states may lie in the gap beyond it. Where the dopant splits degenerate states, an edge or valley is the mean of those that fold onto one k-point of the cell. Changes are from the same cell with no dopant, and an edge's own shift is against the mean potential at the cores of the host's atoms beyond the dopant's neighbours. A share on an atom is that of the weight within all the atoms' spheres. Carriers count as free where over half of their orbital (or 35%, if that gives a whole number of them) lies on the host's few states nearest the edge, or nearly all on its nearest dozen, and the edge itself holds some. Two filled orbitals that share one such state evenly count as one. The plane waves reach 430 eV, with the PAW files Ga_d_GW, Se_GW and Zn_GW. Levels are from the doped cell's valence edge, and their ranges are over the k-points that were run. The dopant's own are the states with over a quarter of their weight on it, within the energies that were looked at. For these levels, an edge that isn't well defined is taken as the undoped cell's, aligned by the potential at the cores, or, in a cell with no free carriers or partly filled band, as its lowest empty level, if that is higher.", "known_error": "Which of a dopant's carriers are bound, and its own levels, weren't checked against measurements, and one dopant in a cell can't be a mixture of charge states. Mo on 6.25% of In₂O₃'s In sites has no free electrons here in HSE06, though measured Mo-doped films have 2 to 5×10²⁰ cm⁻³. In our tests on F in ZnO and Al in Si, a cutoff of 620 eV with finer grids moved the meta-GGAs' change of gap, Fermi level and mass by at most 1%. For Al in 54 atoms of Si, a finer k-mesh moved HSE06's by 3%, 1% and under 1%. The array's shape matters. For 147 dopants in two shapes of cell, scaled to one concentration, r²SCAN's change of gap differed by a median of 0.012 eV (28% of it), and for one in ten by over 0.04 eV, or more than its own size.", "r²SCAN, a meta-GGA": {"k_mesh": "6×6×6, shifted off Γ", "spin": "It was started with a moment, and the array's moments are all parallel. An edge's level is the two spins' mean.", "outcome": "The dopant mixes so strongly with the host's conduction band that its electrons are neither clearly free nor clearly bound, so they are given no number, Fermi level or mass.", "moment_bohr_magnetons": {"cell": 0.78, "in_the_dopant's_sphere": 0.22, "in_its_neighbours'": 0.27}, "undoped_gap_eV": 1.851, "conduction_edge": {"note": "It isn't well defined, since the dopant spreads its weight over levels that lie well apart.", "split_in_the_majority_spin_between": [{"shift_eV": -0.268, "weight_percent": 73}, {"shift_eV": 0.434, "weight_percent": 26}]}, "valence_edge": {"shift_eV": -0.021, "weight_kept_percent": 99, "on_the_dopant_percent": 0.2, "minority_spin_over_majority_eV": 0.009}, "dopant's_own_levels": [{"shell": "s", "lies": "in the conduction band", "spin": "majority", "mean_eV": 2.15, "range_eV": [1.99, 2.22], "filled_percent": 88, "on_the_dopant_percent": 34}, {"shell": "s", "lies": "in the conduction band", "spin": "minority", "mean_eV": 2.55, "range_eV": [2.43, 2.6], "filled_percent": 0, "on_the_dopant_percent": 34}], "energies_looked_at_eV": [-1.2, 4.3]}, "TASK, a meta-GGA made for band gaps": {"k_mesh": "6×6×6, shifted off Γ", "spin": "It was started with a moment, and the array's moments are all parallel. An edge's level is the two spins' mean.", "outcome": "The dopant mixes so strongly with the host's conduction band that its electrons are neither clearly free nor clearly bound, so they are given no number, Fermi level or mass.", "moment_bohr_magnetons": {"cell": 1.0, "in_the_dopant's_sphere": 0.36, "in_its_neighbours'": 0.31}, "undoped_gap_eV": 2.813, "conduction_edge": {"note": "It isn't well defined, since the dopant spreads its weight over levels that lie well apart.", "split_in_the_majority_spin_between": [{"shift_eV": -0.67, "weight_percent": 36}, {"shift_eV": 0.207, "weight_percent": 62}]}, "valence_edge": {"shift_eV": -0.021, "weight_kept_percent": 99, "on_the_dopant_percent": 0.2, "minority_spin_over_majority_eV": 0.012}, "gap_between_the_cell's_filled_and_empty_bands_at_the_k_points_run_eV": 0.155, "conduction_band_at_the_level_that_one_electron_for_each_dopant_would_reach": {"slope_over_the_undoped_band's": 0.96, "at_each_pair_of_k_points": [0.96, 0.96], "with_only_the_seven_nearest_put_down_to_the_array": 0.93, "with_the_array's_own_slowing": 0.87, "weight_kept_percent": 82, "on_the_dopant_percent": 2.0, "mostly_in_its_shell": "s", "on_the_replaced_atom_when_undoped_percent": 1.5}, "impurity_bands_in_the_gap": [{"spin": "majority", "mean_eV": 2.45, "range_eV": [2.16, 2.51], "filled_percent": 100, "on_the_dopant_percent": 37, "on_its_neighbours_percent": 46, "can_hold_electrons": 1}], "dopant's_own_levels": [{"shell": "s", "lies": "in the gap", "spin": "majority", "mean_eV": 2.46, "range_eV": [2.24, 2.51], "filled_percent": 100, "on_the_dopant_percent": 37}, {"shell": "s", "lies": "in the conduction band", "spin": "minority", "mean_eV": 3.25, "range_eV": [3.16, 3.31], "filled_percent": 0, "on_the_dopant_percent": 38}], "energies_looked_at_eV": [-1.2, 5.1]}, "LAK, a meta-GGA made for gaps and bonding": {"k_mesh": "6×6×6, shifted off Γ", "spin": "It was started with a moment, and the array's moments are all parallel. An edge's level is the two spins' mean.", "outcome": "The dopant mixes so strongly with the host's conduction band that its electrons are neither clearly free nor clearly bound, so they are given no number, Fermi level or mass.", "moment_bohr_magnetons": {"cell": 0.94, "in_the_dopant's_sphere": 0.29, "in_its_neighbours'": 0.33}, "undoped_gap_eV": 2.323, "conduction_edge": {"note": "It isn't well defined, since the dopant spreads its weight over levels that lie well apart.", "split_in_the_majority_spin_between": [{"shift_eV": -0.437, "weight_percent": 51}, {"shift_eV": 0.284, "weight_percent": 47}]}, "valence_edge": {"shift_eV": -0.017, "weight_kept_percent": 99, "on_the_dopant_percent": 0.3, "minority_spin_over_majority_eV": 0.012}, "gap_between_the_cell's_filled_and_empty_bands_at_the_k_points_run_eV": -0.102, "impurity_bands_in_the_gap": [{"spin": "majority", "mean_eV": 2.27, "range_eV": [1.9, 2.34], "filled_percent": 97, "on_the_dopant_percent": 35, "on_its_neighbours_percent": 45, "can_hold_electrons": 1}], "dopant's_own_levels": [{"shell": "s", "lies": "in the gap", "spin": "majority", "mean_eV": 2.27, "range_eV": [2.0, 2.34], "filled_percent": 97, "on_the_dopant_percent": 36}, {"shell": "s", "lies": "in the conduction band", "spin": "minority", "mean_eV": 2.99, "range_eV": [2.88, 3.05], "filled_percent": 0, "on_the_dopant_percent": 36}], "energies_looked_at_eV": [-1.1, 4.5], "notes": ["The cell's own gap is negative, as its filled and empty bands overlap."]}, "no_result": {"HSE06": "It wasn't run in this cell."}}, "run_times": ["PBEsol relaxation of a doped cell in VASP, 6 runs (64 atoms): 356 to 870 s each on 8 vCPUs (AMD EPYC, Intel Xeon).", "r²SCAN relaxation of a doped cell in VASP, 2 runs (64 atoms): 1,476 to 9,565 s each on 32 vCPUs (AMD EPYC).", "r²SCAN stress of the doped cell in VASP (64 atoms): 2,494 s on 32 vCPUs (AMD EPYC).", "r²SCAN stress of the undoped cell in VASP (64 atoms): 1,134 s on 32 vCPUs (AMD EPYC).", "r²SCAN bands of the doped cell in VASP (64 atoms): 1,101 s on 32 vCPUs (AMD EPYC).", "r²SCAN bands of the undoped cell in VASP (64 atoms): 854 s on 32 vCPUs (AMD EPYC).", "TASK bands of the doped cell in VASP (64 atoms): 2,585 s on 32 vCPUs (AMD EPYC).", "TASK bands of the undoped cell in VASP (64 atoms): 1,300 s on 32 vCPUs (AMD EPYC).", "LAK bands of the doped cell in VASP (64 atoms): 1,445 s on 32 vCPUs (AMD EPYC).", "LAK bands of the undoped cell in VASP (64 atoms): 1,031 s on 32 vCPUs (AMD EPYC)."]}